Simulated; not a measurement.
{"material": "monolayer α-In₂Se₃ (tetrahedral In down) on Ti(0001)", "family": "contacts to monolayer semiconductors", "design": {"channel": "tetra-down-In2Se3", "contact": "Ti", "face": null}, "system": "monolayer α-In₂Se₃ (tetrahedral In down) on Ti(0001)", "channel": "α-In₂Se₃ (tetrahedral In down)", "contact": "Ti", "contact_structure": "hcp", "contact_face": "(0001)", "method": "One unstrained sheet on a slab of the contact, relaxed in r²SCAN+rVV10 by our DFT code, with 0.1 eV of Gaussian smearing, from a structure that the learned potential PET-MAD had chosen and relaxed. The free sheet's HSE06 band edges, with spin–orbit shifts from r²SCAN in VASP, are placed by the electrostatic potential at the sheet's innermost atoms. The values are the cells' weighted mean.", "check_against_measurements": {"summary": "Against published spectra of 18 monolayers on clean conductors (such as those of Bruix et al.), hole barriers were 0.20 eV off (root mean square, and 0.64 at worst), and the change from one channel to another 0.13 eV off, while three monolayer transistors' electron barriers (Xing et al. and Liu et al.) were 0.16 to 0.63 eV under the calculated ones. The change from one contact to another is much less sure: in those spectra it was 0.23 eV off, no better than predicting no change (0.20), and in devices, mostly of thicker flakes that were calculated as one sheet, it was 0.34 eV off against 0.42, a gain that rests on one laboratory's series, with only 5 of 14 large calculated changes measured at half their size or more. One more measured contact gave no result, as its relaxation didn't settle. A later comparison, with one spectrum each of MoSSe, WSSe, PtTe₂, phosphorene, arsenene and PbI₂ (such as that of Sakano et al.), was worse: their hole barriers were 0.38 eV off (0.73 for phosphorene), and a change of channel 0.41 eV, against 0.73 for predicting none. Beyond those, only the dichalcogenides of Mo and W, PtSe₂, InSe and GaSe were compared. The other properties, the metallic compounds and most of the other contacts weren't.", "properties": {"electron barrier": {"bar": "missed, with an error of 0.23 eV in a change of contact in spectra, against 0.20 for predicting no change, though it met the bar in devices and, over all the spectra, for a change of channel", "least_change_taken_as_resolved": "0.45 eV"}, "hole barrier": {"bar": "missed, with an error of 0.23 eV in a change of contact in spectra, against 0.20 for predicting no change, though it met the bar in devices and, over all the spectra, for a change of channel", "least_change_taken_as_resolved": "0.45 eV"}}, "failed": {"a barrier's change between two contacts, against spectra": "an error in a change of 0.23 eV, against a bar of 0.40 and 0.20 for predicting no change, though it beat that against devices"}}, "limits": "This is an ideal, clean and static contact to an undoped sheet, unlike a metal that is evaporated straight onto one. The free sheet's edges are moved rigidly, which leaves out the contact's screening of the gap and the mixing of their states. Barriers read from transistors can be far lower. Only pure Fe, Co and Ni have spin, and no charge density wave is looked for, though a contact's free top layer can relax into one. The sheet can shift one thin slab's work function by up to about 0.3 eV.", "notes": ["its edges are moved with the potential at its middle, so once carriers enter a band that lies on one side, the barriers can be off by about 0.3 eV"], "caution": "Some of these results are doubtful; see the notes after them.", "definitions": "The electron barrier is the sheet's conduction edge less the Fermi level, and the hole barrier the Fermi level less its valence edge. The spacing is between the two facing planes of atoms. The work of separation parts the two without letting either relax.", "free_sheet": {"structure": "α", "lattice_A": [4.028, 4.028], "ionisation_energy_eV": 5.498, "electron_affinity_eV": 3.96}, "values": {"electron_barrier_eV": 0.795, "hole_barrier_eV": 0.742, "work_function_of_slab_underside_eV": 4.578, "vacuum_level_change_on_adding_sheet_eV": 0.73, "rigid_work_of_separation_J_per_m2": 6.194, "spacing_between_outer_planes_A": 1.877}, "cells": [{"contact_thickness": "4 planes", "contact_strains": [0.0095, 0.0095], "area_A2": 98.35, "weight": 0.5, "values": {"electron_barrier_eV": 0.8, "hole_barrier_eV": 0.738, "work_function_of_slab_underside_eV": 4.568, "vacuum_level_change_on_adding_sheet_eV": 0.806, "rigid_work_of_separation_J_per_m2": 6.241, "spacing_between_outer_planes_A": 1.876}, "largest_force_eV_per_A": 0.015, "structure_from_learned_potential": {"cell_A": [[-2.014, 10.465, 0.0], [-8.056, -6.976, 0.0], [0.0, 0.0, 30.957]], "symbols": ["Se", "In", "Se", "In", "Se", "Se", "In", "Se", "In", "Se", "Se", "In", "Se", "In", "Se", "Se", "In", "Se", "In", "Se", "Se", "In", "Se", "In", "Se", "Se", "In", "Se", "In", "Se", "Se", "In", "Se", "In", "Se", "Ti", "Ti", "Ti", "Ti", "Ti", "Ti", "Ti", "Ti", "Ti", "Ti", "Ti", "Ti", "Ti", "Ti", "Ti", "Ti", "Ti", "Ti", "Ti", "Ti", "Ti", "Ti", "Ti", "Ti", "Ti", "Ti", "Ti", "Ti", "Ti", "Ti", "Ti", "Ti", "Ti", "Ti", "Ti", "Ti", "Ti", "Ti", "Ti", "Ti", "Ti", "Ti", "Ti", "Ti", "Ti", "Ti", "Ti", "Ti", "Ti", "Ti", "Ti", "Ti"], "positions_A": [[-10.178, -3.42, 15.666], [-9.532, -1.796, 18.195], [-10.739, 0.56, 20.009], [-8.705, -1.908, 22.569], [-10.998, -2.986, 23.568], [-11.322, -0.297, 15.608], [-12.078, 2.417, 16.199], [-13.451, 3.563, 20.217], [-10.886, 1.461, 22.47], [-13.066, 0.381, 23.342], [-7.623, -0.157, 15.765], [-11.356, 2.816, 18.862], [-8.999, 3.963, 19.334], [-6.867, 1.418, 22.776], [-8.986, 0.376, 23.957], [-9.252, 4.47, 15.591], [-9.15, 6.553, 18.176], [-11.006, 6.74, 20.594], [-8.926, 5.352, 21.816], [-10.713, 3.924, 23.342], [-4.335, 0.838, 15.676], [-6.603, 2.525, 18.469], [-4.569, 4.109, 19.67], [-2.674, 1.701, 22.232], [-4.638, 0.485, 23.737], [-5.728, 3.9, 15.71], [-5.014, 6.613, 18.542], [-7.176, 6.942, 20.226], [-4.872, 5.034, 22.099], [-7.004, 3.967, 23.171], [-7.091, 7.133, 15.714], [-7.57, 9.897, 18.315], [-9.139, 10.2, 20.794], [-7.005, 8.836, 22.13], [-8.698, 7.369, 23.682], [-0.11, -0.154, 13.696], [-1.006, 2.497, 13.826], [-2.923, 0.228, 13.743], [-4.626, -1.975, 13.778], [-6.281, -4.531, 13.841], [-2.411, 5.246, 13.791], [-4.136, 2.925, 13.994], [-6.014, 0.553, 13.865], [-7.534, -1.92, 13.923], [-3.772, 8.123, 13.682], [-5.382, 5.732, 14.019], [-7.239, 3.244, 13.862], [-9.01, 0.691, 13.912], [-1.549, -0.716, 11.574], [-2.788, 1.968, 11.574], [-4.493, -0.447, 11.574], [-6.197, -2.862, 11.574], [-7.901, -5.277, 11.574], [-4.028, 4.651, 11.574], [-5.732, 2.236, 11.574], [-7.436, -0.179, 11.574], [-1.084, 4.383, 11.574], [-5.267, 7.334, 11.574], [-6.971, 4.919, 11.574], [-8.675, 2.504, 11.574], [-2.324, 7.066, 11.574], [0.0, 0.0, 9.165], [-1.239, 2.683, 9.165], [-2.943, 0.268, 9.165], [-4.648, -2.147, 9.165], [-6.352, -4.562, 9.165], [-2.479, 5.366, 9.165], [-4.183, 2.952, 9.165], [-5.887, 0.537, 9.165], [-7.591, -1.878, 9.165], [-3.718, 8.05, 9.165], [-5.422, 5.635, 9.165], [-7.126, 3.22, 9.165], [-8.83, 0.805, 9.165], [-1.549, -0.716, 7.0], [-2.788, 1.968, 7.0], [-4.493, -0.447, 7.0], [-6.197, -2.862, 7.0], [-7.901, -5.277, 7.0], [-4.028, 4.651, 7.0], [-5.732, 2.236, 7.0], [-7.436, -0.179, 7.0], [-1.084, 4.383, 7.0], [-5.267, 7.334, 7.0], [-6.971, 4.919, 7.0], [-8.675, 2.504, 7.0], [-2.324, 7.066, 7.0]]}, "structure_after_dft": {"cell_A": [[-2.014, 10.465, 0.0], [-8.056, -6.976, 0.0], [0.0, 0.0, 30.957]], "symbols": ["Se", "In", "Se", "In", "Se", "Se", "In", "Se", "In", "Se", "Se", "In", "Se", "In", "Se", "Se", "In", "Se", "In", "Se", "Se", "In", "Se", "In", "Se", "Se", "In", "Se", "In", "Se", "Se", "In", "Se", "In", "Se", "Ti", "Ti", "Ti", "Ti", "Ti", "Ti", "Ti", "Ti", "Ti", "Ti", "Ti", "Ti", "Ti", "Ti", "Ti", "Ti", "Ti", "Ti", "Ti", "Ti", "Ti", "Ti", "Ti", "Ti", "Ti", "Ti", "Ti", "Ti", "Ti", "Ti", "Ti", "Ti", "Ti", "Ti", "Ti", "Ti", "Ti", "Ti", "Ti", "Ti", "Ti", "Ti", "Ti", "Ti", "Ti", "Ti", "Ti", "Ti", "Ti", "Ti", "Ti", "Ti"], "positions_A": [[-10.212, -3.328, 15.586], [-9.973, -1.108, 18.679], [-11.896, 0.645, 20.112], [-9.777, -2.056, 23.084], [-11.908, -3.278, 23.944], [-11.95, -0.255, 15.605], [-11.494, 2.736, 16.102], [-13.88, 4.316, 19.39], [-11.804, 1.547, 22.543], [-13.703, 0.356, 23.923], [-7.819, -0.023, 15.624], [-11.739, 2.959, 18.857], [-9.545, 4.086, 19.704], [-7.749, 1.537, 22.294], [-9.722, 0.455, 23.742], [-8.925, 4.188, 15.602], [-9.823, 6.734, 18.446], [-11.707, 7.181, 20.786], [-9.771, 5.416, 22.042], [-11.844, 4.051, 23.15], [-4.311, 0.207, 15.6], [-7.245, 2.758, 18.403], [-5.396, 3.907, 20.385], [-3.665, 1.975, 21.769], [-5.556, 0.576, 23.343], [-5.616, 3.772, 15.56], [-5.963, 6.176, 18.684], [-7.856, 7.158, 20.689], [-5.794, 5.001, 22.685], [-8.014, 3.87, 23.471], [-7.897, 7.386, 15.593], [-7.811, 9.444, 18.624], [-9.883, 10.89, 19.964], [-7.785, 8.52, 22.887], [-9.7, 7.254, 24.149], [-0.094, -0.056, 13.636], [-1.136, 2.578, 13.684], [-2.858, 0.272, 13.634], [-4.647, -1.984, 13.759], [-6.335, -4.596, 13.69], [-2.51, 5.379, 13.766], [-4.106, 2.915, 13.786], [-5.987, 0.522, 13.752], [-7.494, -1.877, 13.812], [-3.72, 8.145, 13.629], [-5.438, 5.625, 13.786], [-7.211, 3.205, 13.752], [-8.96, 0.848, 13.674], [-1.549, -0.716, 11.497], [-2.788, 1.968, 11.497], [-4.493, -0.447, 11.497], [-6.197, -2.862, 11.497], [-7.901, -5.277, 11.497], [-4.028, 4.651, 11.497], [-5.732, 2.236, 11.497], [-7.436, -0.179, 11.497], [-1.084, 4.383, 11.497], [-5.267, 7.334, 11.497], [-6.971, 4.919, 11.497], [-8.675, 2.504, 11.497], [-2.324, 7.066, 11.497], [0.0, 0.0, 9.098], [-1.239, 2.683, 9.098], [-2.943, 0.268, 9.098], [-4.648, -2.147, 9.098], [-6.352, -4.562, 9.098], [-2.479, 5.366, 9.098], [-4.183, 2.952, 9.098], [-5.887, 0.537, 9.098], [-7.591, -1.878, 9.098], [-3.718, 8.05, 9.098], [-5.422, 5.635, 9.098], [-7.126, 3.22, 9.098], [-8.83, 0.805, 9.098], [-1.549, -0.716, 6.963], [-2.788, 1.968, 6.963], [-4.493, -0.447, 6.963], [-6.197, -2.862, 6.963], [-7.901, -5.277, 6.963], [-4.028, 4.651, 6.963], [-5.732, 2.236, 6.963], [-7.436, -0.179, 6.963], [-1.084, 4.383, 6.963], [-5.267, 7.334, 6.963], [-6.971, 4.919, 6.963], [-8.675, 2.504, 6.963], [-2.324, 7.066, 6.963]]}}, {"contact_thickness": "5 planes", "contact_strains": [0.0095, 0.0095], "area_A2": 98.35, "weight": 0.5, "values": {"electron_barrier_eV": 0.791, "hole_barrier_eV": 0.747, "work_function_of_slab_underside_eV": 4.589, "vacuum_level_change_on_adding_sheet_eV": 0.654, "rigid_work_of_separation_J_per_m2": 6.147, "spacing_between_outer_planes_A": 1.878}, "largest_force_eV_per_A": 0.087, "structure_from_learned_potential": {"cell_A": [[-2.014, 10.465, 0.0], [-8.056, -6.976, 0.0], [0.0, 0.0, 33.333]], "symbols": ["Se", "In", "Se", "In", "Se", "Se", "In", "Se", "In", "Se", "Se", "In", "Se", "In", "Se", "Se", "In", "Se", "In", "Se", "Se", "In", "Se", "In", "Se", "Se", "In", "Se", "In", "Se", "Se", "In", "Se", "In", "Se", "Ti", "Ti", "Ti", "Ti", "Ti", "Ti", "Ti", "Ti", "Ti", "Ti", "Ti", "Ti", "Ti", "Ti", "Ti", "Ti", "Ti", "Ti", "Ti", "Ti", "Ti", "Ti", "Ti", "Ti", "Ti", "Ti", "Ti", "Ti", "Ti", "Ti", "Ti", "Ti", "Ti", "Ti", "Ti", "Ti", "Ti", "Ti", "Ti", "Ti", "Ti", "Ti", "Ti", "Ti", "Ti", "Ti", "Ti", "Ti", "Ti", "Ti", "Ti", "Ti", "Ti", "Ti", "Ti", "Ti", "Ti", "Ti", "Ti", "Ti", "Ti", "Ti", "Ti", "Ti", "Ti"], "positions_A": [[-10.722, 0.171, 18.171], [-9.0, 1.988, 20.37], [-10.94, 3.312, 21.59], [-8.653, 1.372, 24.053], [-10.873, 0.331, 25.261], [-11.783, 4.303, 17.935], [-12.948, 5.932, 20.302], [-12.796, 6.334, 23.18], [-10.884, 5.168, 24.785], [-12.865, 3.9, 26.141], [-8.552, 3.782, 17.953], [-7.398, 5.306, 20.755], [-8.86, 6.287, 23.155], [-7.087, 4.858, 24.816], [-9.096, 3.447, 25.755], [-10.38, 7.316, 17.996], [-12.777, 8.895, 20.673], [-10.704, 10.2, 21.91], [-8.708, 8.262, 24.91], [-10.823, 7.35, 26.333], [-5.086, 3.834, 18.016], [-5.055, 8.946, 20.979], [-4.945, 6.444, 21.755], [-2.896, 4.721, 25.077], [-5.023, 3.739, 26.181], [-6.721, 6.885, 17.981], [-6.216, 9.938, 18.594], [-6.636, 9.626, 23.01], [-5.053, 8.61, 24.883], [-6.738, 7.129, 26.25], [-9.282, 10.564, 18.049], [-7.997, 12.218, 20.322], [-8.65, 13.384, 22.87], [-6.759, 11.987, 24.601], [-8.916, 10.728, 25.712], [-0.067, -0.043, 16.118], [-1.266, 2.595, 16.112], [-3.06, 0.184, 16.03], [-4.673, -2.088, 16.039], [-6.41, -4.569, 16.316], [-2.342, 5.3, 16.334], [-4.058, 2.859, 16.06], [-5.81, 0.522, 16.137], [-7.605, -1.734, 16.162], [-3.808, 8.048, 16.15], [-5.392, 5.636, 16.208], [-6.994, 3.211, 16.173], [-8.91, 0.789, 16.283], [-1.549, -0.716, 13.887], [-2.788, 1.968, 13.887], [-4.493, -0.447, 13.887], [-6.197, -2.862, 13.887], [-7.901, -5.277, 13.887], [-4.028, 4.651, 13.887], [-5.732, 2.236, 13.887], [-7.436, -0.179, 13.887], [-1.084, 4.383, 13.887], [-5.267, 7.334, 13.887], [-6.971, 4.919, 13.887], [-8.675, 2.504, 13.887], [-2.324, 7.066, 13.887], [0.0, 0.0, 11.545], [-1.239, 2.683, 11.545], [-2.943, 0.268, 11.545], [-4.648, -2.147, 11.545], [-6.352, -4.562, 11.545], [-2.479, 5.366, 11.545], [-4.183, 2.952, 11.545], [-5.887, 0.537, 11.545], [-7.591, -1.878, 11.545], [-3.718, 8.05, 11.545], [-5.422, 5.635, 11.545], [-7.126, 3.22, 11.545], [-8.83, 0.805, 11.545], [-1.549, -0.716, 9.169], [-2.788, 1.968, 9.169], [-4.493, -0.447, 9.169], [-6.197, -2.862, 9.169], [-7.901, -5.277, 9.169], [-4.028, 4.651, 9.169], [-5.732, 2.236, 9.169], [-7.436, -0.179, 9.169], [-1.084, 4.383, 9.169], [-5.267, 7.334, 9.169], [-6.971, 4.919, 9.169], [-8.675, 2.504, 9.169], [-2.324, 7.066, 9.169], [0.0, 0.0, 7.0], [-1.239, 2.683, 7.0], [-2.943, 0.268, 7.0], [-4.648, -2.147, 7.0], [-6.352, -4.562, 7.0], [-2.479, 5.366, 7.0], [-4.183, 2.952, 7.0], [-5.887, 0.537, 7.0], [-7.591, -1.878, 7.0], [-3.718, 8.05, 7.0], [-5.422, 5.635, 7.0], [-7.126, 3.22, 7.0], [-8.83, 0.805, 7.0]]}, "structure_after_dft": {"cell_A": [[-2.014, 10.465, 0.0], [-8.056, -6.976, 0.0], [0.0, 0.0, 33.333]], "symbols": ["Se", "In", "Se", "In", "Se", "Se", "In", "Se", "In", "Se", "Se", "In", "Se", "In", "Se", "Se", "In", "Se", "In", "Se", "Se", "In", "Se", "In", "Se", "Se", "In", "Se", "In", "Se", "Se", "In", "Se", "In", "Se", "Ti", "Ti", "Ti", "Ti", "Ti", "Ti", "Ti", "Ti", "Ti", "Ti", "Ti", "Ti", "Ti", "Ti", "Ti", "Ti", "Ti", "Ti", "Ti", "Ti", "Ti", "Ti", "Ti", "Ti", "Ti", "Ti", "Ti", "Ti", "Ti", "Ti", "Ti", "Ti", "Ti", "Ti", "Ti", "Ti", "Ti", "Ti", "Ti", "Ti", "Ti", "Ti", "Ti", "Ti", "Ti", "Ti", "Ti", "Ti", "Ti", "Ti", "Ti", "Ti", "Ti", "Ti", "Ti", "Ti", "Ti", "Ti", "Ti", "Ti", "Ti", "Ti", "Ti", "Ti", "Ti"], "positions_A": [[-10.786, 0.205, 17.964], [-9.802, 1.928, 20.639], [-12.036, 3.378, 21.921], [-10.184, 0.614, 24.618], [-12.199, -0.412, 26.032], [-11.776, 4.329, 17.947], [-12.406, 6.06, 20.764], [-14.23, 6.324, 23.192], [-12.104, 4.59, 24.32], [-14.043, 3.089, 25.639], [-8.528, 3.954, 17.906], [-8.699, 5.975, 20.841], [-10.506, 6.437, 23.015], [-8.17, 4.149, 24.756], [-10.332, 3.01, 25.669], [-10.941, 7.635, 17.964], [-14.244, 8.773, 21.075], [-12.147, 10.145, 22.265], [-10.257, 7.664, 25.244], [-12.155, 6.339, 26.516], [-5.114, 3.898, 17.892], [-6.304, 9.446, 21.214], [-6.285, 6.993, 22.23], [-4.161, 4.035, 25.485], [-6.379, 2.857, 26.243], [-6.808, 6.964, 17.932], [-6.38, 9.981, 18.476], [-8.563, 10.281, 22.227], [-6.181, 7.647, 24.73], [-8.059, 6.433, 26.099], [-9.272, 10.739, 17.988], [-7.896, 12.744, 20.869], [-10.025, 14.01, 22.252], [-8.003, 11.295, 24.538], [-10.11, 10.128, 25.939], [-0.065, -0.04, 16.085], [-1.208, 2.614, 16.07], [-3.05, 0.218, 15.993], [-4.656, -2.058, 15.968], [-6.349, -4.603, 16.138], [-2.389, 5.356, 16.133], [-4.072, 2.857, 16.008], [-5.82, 0.54, 16.004], [-7.613, -1.779, 16.103], [-3.84, 8.097, 16.014], [-5.428, 5.659, 16.099], [-7.021, 3.198, 16.103], [-8.908, 0.769, 16.105], [-1.549, -0.716, 13.828], [-2.788, 1.968, 13.828], [-4.493, -0.447, 13.828], [-6.197, -2.862, 13.828], [-7.901, -5.277, 13.828], [-4.028, 4.651, 13.828], [-5.732, 2.236, 13.828], [-7.436, -0.179, 13.828], [-1.084, 4.383, 13.828], [-5.267, 7.334, 13.828], [-6.971, 4.919, 13.828], [-8.675, 2.504, 13.828], [-2.324, 7.066, 13.828], [0.0, 0.0, 11.526], [-1.239, 2.683, 11.526], [-2.943, 0.268, 11.526], [-4.648, -2.147, 11.526], [-6.352, -4.562, 11.526], [-2.479, 5.366, 11.526], [-4.183, 2.952, 11.526], [-5.887, 0.537, 11.526], [-7.591, -1.878, 11.526], [-3.718, 8.05, 11.526], [-5.422, 5.635, 11.526], [-7.126, 3.22, 11.526], [-8.83, 0.805, 11.526], [-1.549, -0.716, 9.166], [-2.788, 1.968, 9.166], [-4.493, -0.447, 9.166], [-6.197, -2.862, 9.166], [-7.901, -5.277, 9.166], [-4.028, 4.651, 9.166], [-5.732, 2.236, 9.166], [-7.436, -0.179, 9.166], [-1.084, 4.383, 9.166], [-5.267, 7.334, 9.166], [-6.971, 4.919, 9.166], [-8.675, 2.504, 9.166], [-2.324, 7.066, 9.166], [0.0, 0.0, 7.028], [-1.239, 2.683, 7.028], [-2.943, 0.268, 7.028], [-4.648, -2.147, 7.028], [-6.352, -4.562, 7.028], [-2.479, 5.366, 7.028], [-4.183, 2.952, 7.028], [-5.887, 0.537, 7.028], [-7.591, -1.878, 7.028], [-3.718, 8.05, 7.028], [-5.422, 5.635, 7.028], [-7.126, 3.22, 7.028], [-8.83, 0.805, 7.028]]}}], "notes_on_the_results": {"notes": ["the sheet is polar, so its ionisation energy and affinity are those of the side that faces the contact; on the free sheet's far side the vacuum level differs from that side's by +1.36 eV, in r²SCAN", "a bond in the sheet has changed by over 10%, so the barriers only say where the free sheet's edges would lie"]}, "run_times": ["starting structure from the learned potential PET-MAD, 2 runs (87 to 100 atoms): 97 to 116 s each on 16 vCPUs (AMD EPYC, Intel Xeon).", "r²SCAN+rVV10 relaxation in our DFT code, 2 runs (87 atoms): 2,827 to 5,089 s each on 16 vCPUs (AMD EPYC, Intel Xeon).", "r²SCAN+rVV10 single point in our DFT code, 2 runs (87 to 100 atoms): 252 to 285 s each on 60 vCPUs (AMD EPYC).", "r²SCAN+rVV10 single points on the whole and its two parts in our DFT code (87 atoms): 707 s on 16 vCPUs (Intel Xeon).", "r²SCAN+rVV10 relaxation in our DFT code, 2 runs (100 atoms): 1,291 to 1,418 s each on 60 vCPUs (AMD EPYC).", "r²SCAN+rVV10 single points on the whole and its two parts in our DFT code (100 atoms): 179 s on 60 vCPUs (AMD EPYC)."]}